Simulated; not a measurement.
{"material": "amorphous Sn₀.₉Ta₀.₁O₂.₀₅ on GaN", "family": "amorphous insulators on GaN and silicon carbide", "design": {"channel": "GaN", "host": "Sn", "guest": "Ta", "share": 0.1, "nitrogen": 0}, "what": "one cell of amorphous Sn₀.₉Ta₀.₁O₂.₀₅", "formula": "Sn32Ta4O74", "method": "Quenched from the melt with the learned potential PET-MAD, which also gave the vibrations, and relaxed with its cell in r²SCAN (our DFT code). The gap with vibrations is from one snapshot, so its difference from the gap at rest is noisy. A gap is at Γ. It passes over one filled level for every 20 anions, and up to as many empty ones that are spread over fewer than ten atoms. The optical permittivity is from r²SCAN in VASP.", "check_against_measurements": {"summary": "Barriers for holes were compared with 18 photoemission values from three groups, mostly of simple oxides on GaN. A change of insulator within one group's values was 0.63 eV off, against 1.03 eV for predicting no change, but among the metal oxides alone it was hardly better than predicting no change. Barriers for electrons failed the same check (1.6 eV off, no better than no change), and oxynitrides, the interface's own dipole and the other properties are unchecked.", "properties": {"barrier for holes": {"bar": "missed, with an error in a change of 0.63 eV, where 0.5 was allowed and predicting no change gives 1.03", "least_change_taken_as_resolved": "0.65 eV"}}, "failed": {"barrier for electrons": "an error in a change of 1.63 eV, against a bar of 0.50 and 1.60 for predicting no change"}}, "known_limit": "Against 12 measured cases on GaN and SiC, ten of this method's conduction edges were within about 0.8 eV, as often high as low. MgO's was about 3 eV too low, and that of an oxide of Al and Ti 1.5 eV too high. So a change in the barrier for electrons between insulators was no better than predicting none.", "caveats": ["By our own rule, a cell is partly crystallised if its cations' strongest Bragg peak is over half a perfect crystal's. Glassy ones have 0.15 to 0.4 of it, and some lie between.", "The hybrid's gaps of these glasses can miss those of real films by about 2 eV either way. Silica's is 9.9 eV against a measured 8.9 (Afanas'ev and Stesmans, 2000), and MgO's barriers on GaN are 2.3 eV for holes and 0.1 for electrons, against a measured 1.2 and 2.8 (Supardan and colleagues, 2019)."], "quench_ps": 14.1, "partly_crystallised": false, "density_g_cm3": 6.208, "optical_permittivity_zz": 4.04, "gap_ev": {"r2scan": 1.726, "hse06": 2.764, "dielectric_dependent_pbe0": 3.475, "dielectric_dependent_pbe0_with_vibrations": 3.419}, "cations": {"Sn": {"anions_around": 5.594, "median_bond_angstrom": 2.057}, "Ta": {"anions_around": 6.75, "median_bond_angstrom": 2.075}}, "largest_force_left_ev_angstrom": 0.043, "structure_from_learned_potential": {"lattice_angstrom": [[11.602, 0.0, 0.0], [0.0, 11.602, 0.0], [0.0, 0.0, 11.602]], "sites_fractional": [["Ta", 0.7255, 0.2944, 0.0432], ["O", 0.3291, 0.7658, 0.4995], ["O", 0.1441, 0.1798, 0.0485], ["Sn", 0.9167, 0.6766, 0.5522], ["Sn", 0.6194, 0.6766, 0.9711], ["Ta", 0.1272, 0.8662, 0.8838], ["O", 0.5727, 0.2468, 0.3665], ["Sn", 0.4867, 0.5497, 0.7618], ["Sn", 0.3176, 0.779, 0.0752], ["O", 0.9507, 0.5965, 0.4075], ["Sn", 0.4997, 0.1843, 0.8941], ["O", 0.2559, 0.3875, 0.9122], ["O", 0.5618, 0.3853, 0.5517], ["Sn", 0.838, 0.5882, 0.2841], ["Sn", 0.8297, 0.5073, 0.8295], ["Sn", 0.4998, 0.2947, 0.217], ["O", 0.6975, 0.8466, 0.9557], ["O", 0.2939, 0.8705, 0.9256], ["Sn", 0.6821, 0.0117, 0.0096], ["O", 0.5197, 0.6213, 0.6048], ["O", 0.1188, 0.345, 0.7183], ["O", 0.6735, 0.5089, 0.7304], ["O", 0.63, 0.6288, 0.1334], ["Sn", 0.227, 0.1791, 0.8938], ["O", 0.1505, 0.7619, 0.7695], ["O", 0.8847, 0.2652, 0.0194], ["Sn", 0.3215, 0.14, 0.4126], ["O", 0.6747, 0.344, 0.1956], ["O", 0.3582, 0.1972, 0.7731], ["O", 0.1635, 0.1499, 0.3304], ["O", 0.087, 0.8899, 0.2677], ["O", 0.8556, 0.9081, 0.1502], ["O", 0.5325, 0.9076, 0.3691], ["O", 0.0762, 0.9676, 0.0297], ["Ta", 0.4429, 0.9637, 0.2418], ["Sn", 0.9762, 0.3671, 0.6255], ["O", 0.5615, 0.7347, 0.7986], ["O", 0.7364, 0.1223, 0.1337], ["O", 0.9795, 0.7866, 0.9459], ["O", 0.9543, 0.0377, 0.3934], ["Sn", 0.9737, 0.1225, 0.9947], ["O", 0.5206, 0.54, 0.9252], ["O", 0.735, 0.6691, 0.5174], ["O", 0.8671, 0.4538, 0.1811], ["O", 0.5715, 0.2436, 0.7313], ["Sn", 0.6561, 0.7281, 0.6571], ["O", 0.05, 0.1714, 0.843], ["O", 0.9832, 0.5064, 0.9073], ["O", 0.1527, 0.7582, 0.0432], ["O", 0.3915, 0.4151, 0.7042], ["Sn", 0.8455, 0.8434, 0.8612], ["O", 0.7941, 0.3118, 0.5304], ["O", 0.3807, 0.8702, 0.69], ["Sn", 0.0383, 0.8956, 0.4418], ["O", 0.7221, 0.4875, 0.3781], ["O", 0.3639, 0.1388, 0.9866], ["Sn", 0.6934, 0.346, 0.6626], ["O", 0.1265, 0.9991, 0.5515], ["O", 0.0757, 0.7597, 0.5442], ["O", 0.9858, 0.1086, 0.1724], ["O", 0.8465, 0.3458, 0.75], ["O", 0.3155, 0.2846, 0.4985], ["O", 0.4751, 0.781, 0.9926], ["Sn", 0.4921, 0.6339, 0.2304], ["O", 0.2948, 0.9558, 0.1517], ["O", 0.5616, 0.6917, 0.3809], ["O", 0.9842, 0.1829, 0.6001], ["O", 0.859, 0.2161, 0.3243], ["O", 0.1905, 0.0132, 0.8088], ["Sn", 0.2836, 0.4491, 0.0707], ["Sn", 0.0598, 0.0621, 0.6983], ["Sn", 0.0098, 0.1971, 0.421], ["Sn", 0.4299, 0.2605, 0.6234], ["O", 0.5403, 0.2844, 0.0433], ["O", 0.7781, 0.6568, 0.9], ["Sn", 0.4299, 0.9067, 0.524], ["Ta", 0.6963, 0.8269, 0.4059], ["O", 0.8161, 0.7758, 0.7044], ["Sn", 0.9996, 0.8216, 0.1237], ["O", 0.7346, 0.4252, 0.9539], ["Sn", 0.2293, 0.4673, 0.7502], ["O", 0.6061, 0.8622, 0.5623], ["O", 0.8723, 0.8322, 0.4735], ["O", 0.431, 0.0901, 0.5474], ["Sn", 0.448, 0.8734, 0.8445], ["O", 0.4156, 0.1326, 0.2619], ["O", 0.0261, 0.3598, 0.4609], ["Sn", 0.9843, 0.5104, 0.0735], ["O", 0.5462, 0.01, 0.8771], ["O", 0.9161, 0.5395, 0.6639], ["O", 0.3425, 0.344, 0.1839], ["O", 0.3262, 0.9703, 0.3869], ["O", 0.5527, 0.9773, 0.1287], ["O", 0.3258, 0.6201, 0.7728], ["O", 0.9486, 0.6609, 0.1574], ["Sn", 0.152, 0.0529, 0.1777], ["O", 0.1334, 0.477, 0.1354], ["O", 0.356, 0.6027, 0.1131], ["O", 0.7593, 0.7395, 0.2892], ["Sn", 0.2354, 0.7127, 0.6282], ["Sn", 0.7281, 0.3146, 0.3664], ["Sn", 0.5736, 0.5363, 0.46], ["O", 0.4839, 0.4838, 0.317], ["O", 0.4095, 0.7893, 0.2209], ["O", 0.7324, 0.9736, 0.3568], ["O", 0.1689, 0.5564, 0.6181], ["O", 0.6754, 0.1759, 0.9279], ["O", 0.9894, 0.9283, 0.7821], ["O", 0.8435, 0.0144, 0.9304], ["Sn", 0.8429, 0.0489, 0.2515]]}, "structure_after_r2scan": {"lattice_angstrom": [[11.676, -0.308, 0.06], [-0.308, 11.244, -0.032], [0.06, -0.032, 11.636]], "sites_fractional": [["Ta", 0.7295, 0.3063, 0.0599], ["O", 0.3422, 0.7429, 0.4997], ["O", 0.1567, 0.1982, 0.0536], ["Sn", 0.919, 0.6781, 0.5419], ["Sn", 0.6146, 0.678, 0.9708], ["Ta", 0.1265, 0.8695, 0.8794], ["O", 0.5689, 0.2349, 0.377], ["Sn", 0.478, 0.5537, 0.7614], ["Sn", 0.3125, 0.7787, 0.0742], ["O", 0.9516, 0.5985, 0.396], ["Sn", 0.5047, 0.1912, 0.9009], ["O", 0.2514, 0.381, 0.9087], ["O", 0.5642, 0.3814, 0.5549], ["Sn", 0.8378, 0.5815, 0.2751], ["Sn", 0.8342, 0.5205, 0.829], ["Sn", 0.4919, 0.2929, 0.231], ["O", 0.6942, 0.8528, 0.9588], ["O", 0.2922, 0.8759, 0.9242], ["Sn", 0.6805, 0.0209, 0.0081], ["O", 0.5216, 0.6168, 0.604], ["O", 0.1123, 0.3355, 0.7078], ["O", 0.6824, 0.5237, 0.7287], ["O", 0.6167, 0.6269, 0.1317], ["Sn", 0.2354, 0.1813, 0.8971], ["O", 0.1473, 0.7611, 0.7662], ["O", 0.902, 0.2901, 0.0187], ["Sn", 0.2967, 0.1153, 0.4375], ["O", 0.665, 0.3395, 0.2091], ["O", 0.3663, 0.1957, 0.7788], ["O", 0.1643, 0.1508, 0.3292], ["O", 0.0879, 0.8896, 0.2609], ["O", 0.8643, 0.9044, 0.1448], ["O", 0.5339, 0.9104, 0.3686], ["O", 0.0819, 0.9767, 0.0259], ["Ta", 0.4414, 0.9674, 0.2461], ["Sn", 0.9701, 0.3694, 0.6231], ["O", 0.5594, 0.7375, 0.7964], ["O", 0.7547, 0.1294, 0.13], ["O", 0.9766, 0.7915, 0.9415], ["O", 0.9589, 0.0365, 0.3894], ["Sn", 0.9778, 0.1347, 0.9984], ["O", 0.5215, 0.5305, 0.9191], ["O", 0.7343, 0.6661, 0.5144], ["O", 0.8506, 0.433, 0.1786], ["O", 0.5735, 0.2478, 0.7371], ["Sn", 0.6621, 0.7236, 0.6591], ["O", 0.0594, 0.1773, 0.8496], ["O", 0.9868, 0.5182, 0.9016], ["O", 0.1486, 0.7558, 0.0381], ["O", 0.3845, 0.4141, 0.6982], ["Sn", 0.8444, 0.8522, 0.8631], ["O", 0.7953, 0.3181, 0.5357], ["O", 0.3781, 0.8628, 0.6876], ["Sn", 0.0486, 0.9005, 0.4336], ["O", 0.7216, 0.4836, 0.3787], ["O", 0.367, 0.1395, 0.9912], ["Sn", 0.6947, 0.3541, 0.6665], ["O", 0.1415, 0.0271, 0.5394], ["O", 0.083, 0.7679, 0.5393], ["O", 0.9935, 0.1202, 0.1723], ["O", 0.844, 0.3515, 0.7542], ["O", 0.3085, 0.2704, 0.5133], ["O", 0.4672, 0.7769, 0.9888], ["Sn", 0.4794, 0.6277, 0.2292], ["O", 0.2951, 0.9546, 0.1531], ["O", 0.5593, 0.6894, 0.3762], ["O", 0.9726, 0.178, 0.5979], ["O", 0.86, 0.2163, 0.3301], ["O", 0.1961, 0.0199, 0.7999], ["Sn", 0.2677, 0.4307, 0.0747], ["Sn", 0.0661, 0.0777, 0.6975], ["Sn", 0.0134, 0.2018, 0.4188], ["Sn", 0.4331, 0.2545, 0.6256], ["O", 0.547, 0.2863, 0.0542], ["O", 0.7755, 0.6679, 0.9006], ["Sn", 0.4382, 0.8954, 0.5217], ["Ta", 0.6968, 0.8228, 0.4031], ["O", 0.8154, 0.7887, 0.7046], ["Sn", 0.0004, 0.8116, 0.1187], ["O", 0.7438, 0.4371, 0.9645], ["Sn", 0.2247, 0.4624, 0.7465], ["O", 0.6108, 0.857, 0.5601], ["O", 0.8794, 0.8348, 0.4701], ["O", 0.4299, 0.0798, 0.5535], ["Sn", 0.4442, 0.8716, 0.8424], ["O", 0.4015, 0.1304, 0.2785], ["O", 0.0317, 0.3677, 0.4622], ["Sn", 0.9715, 0.4703, 0.0618], ["O", 0.5464, 0.014, 0.8769], ["O", 0.9186, 0.5473, 0.6591], ["O", 0.3385, 0.3355, 0.1853], ["O", 0.3208, 0.9488, 0.3925], ["O", 0.5523, 0.992, 0.1326], ["O", 0.3217, 0.6213, 0.7774], ["O", 0.9428, 0.6422, 0.1431], ["Sn", 0.1591, 0.0607, 0.1719], ["O", 0.1175, 0.4576, 0.1338], ["O", 0.3434, 0.5939, 0.1128], ["O", 0.7617, 0.7347, 0.2878], ["Sn", 0.238, 0.7144, 0.629], ["Sn", 0.7259, 0.3045, 0.3743], ["Sn", 0.5763, 0.5338, 0.4585], ["O", 0.4807, 0.4734, 0.3191], ["O", 0.4053, 0.7867, 0.2195], ["O", 0.7353, 0.9735, 0.3502], ["O", 0.1655, 0.5534, 0.6177], ["O", 0.6812, 0.1888, 0.9342], ["O", 0.9942, 0.935, 0.7786], ["O", 0.845, 0.0261, 0.9295], ["Sn", 0.8518, 0.0469, 0.2475]]}, "run_times": ["r²SCAN and HSE06 on the channel's crystal in our DFT code (4 atoms): 11 s on 16 vCPUs (Intel Xeon).", "melt, quench and vibrations of the glass with PET-MAD, 6 runs (110 atoms): 2,074 to 2,955 s each on 4 vCPUs (AMD EPYC).", "r²SCAN relaxation of the glass in our DFT code, 6 runs (110 atoms): 148 to 590 s each on 16 vCPUs (AMD EPYC, Intel Xeon).", "levels of the glass in our DFT code, once with HSE06 and twice with dielectric-dependent PBE0, 6 runs (110 atoms): 333 to 994 s each on 16 vCPUs (AMD EPYC, Intel Xeon).", "melt and quench of the insulator on the channel with PET-MAD, 10 runs (293 atoms): 1,100 to 2,008 s each on 16 vCPUs (AMD EPYC).", "r²SCAN relaxation of the stack in our DFT code, 10 runs (383 atoms): 364 to 885 s each on 16 vCPUs (AMD EPYC, Intel Xeon)."]}